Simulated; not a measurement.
{"material": "amorphous Ge₃₁Sb₂₃As₈Te₃₈", "nominal_atomic_percent": {"As": 8.0, "Ge": 31.0, "Sb": 23.0, "Te": 38.0}, "how_its_cells_were_made": "A learned potential (a NEP) cooled 6 melts of about 100 atoms (starting temperature 1200 K) at 0.7 K/ps, under 0.3 GPa, and another, PET-MAD, annealed them. VASP, in r²SCAN+rVV10 without spin, then relaxed each glass's atoms and volume at 0 K. The melts were cooled under a load, which was chosen to bring six trial glasses near their measured densities. So fast a quench leaves more disorder than a real glass has, and the composition may really crystallise or unmix.", "cell": "Number 5 of 6. One cell's values scatter about the glass's.", "atoms_in_the_cell": {"As": 8, "Ge": 30, "Sb": 22, "Te": 37}, "structure": {"method": "A learned potential's quench, last relaxed in r²SCAN+rVV10 by our DFT code.", "cubic_cell_side_angstrom": 14.302, "positions_angstrom": {"As": [[2.5, 9.23, 12.39], [10.2, 11.56, 5.64], [11.11, 0.26, 11.37], [10.33, 5.2, 6.73], [2.46, 2.66, 2.07], [2.68, 7.96, 6.56], [13.94, 6.42, 6.01], [14.04, 10.49, 6.98]], "Ge": [[9.48, 1.85, 10.15], [0.15, 9.78, 12.87], [6.46, 4.15, 0.9], [11.25, 8.42, 8.2], [11.33, 12.93, 9.48], [5.55, 3.26, 11.24], [3.91, 2.67, 12.98], [6.85, 8.31, 1.38], [10.41, 4.2, 10.46], [11.96, 6.87, 11.89], [10.71, 1.64, 14.11], [4.56, 0.53, 14.14], [0.88, 4.86, 10.24], [2.9, 10.38, 10.25], [3.46, 8.41, 8.87], [9.1, 13.45, 4.2], [12.14, 5.05, 5.07], [5.17, 11.37, 9.82], [9.32, 0.96, 7.56], [3.92, 4.19, 0.68], [4.89, 6.0, 3.81], [10.1, 9.98, 3.61], [10.09, 10.52, 11.94], [2.29, 3.31, 4.48], [11.4, 10.42, 9.88], [12.54, 12.3, 6.03], [10.36, 1.74, 4.17], [13.61, 9.85, 10.61], [4.37, 1.18, 2.19], [0.79, 11.15, 9.21]], "Sb": [[3.67, 10.77, 14.23], [9.0, 13.01, 12.01], [8.51, 10.26, 7.29], [2.08, 10.44, 5.61], [8.42, 4.45, 13.27], [2.37, 0.77, 9.44], [6.68, 13.41, 0.86], [9.77, 6.95, 10.11], [3.86, 13.53, 3.91], [3.32, 6.66, 1.5], [12.61, 8.41, 4.68], [11.12, 10.25, 0.09], [4.07, 4.89, 7.78], [8.04, 8.73, 11.78], [2.54, 13.3, 13.43], [12.97, 7.99, 14.14], [6.59, 5.69, 11.28], [5.22, 8.1, 5.54], [0.12, 0.58, 2.75], [6.24, 11.49, 5.8], [1.34, 6.06, 3.97], [14.03, 4.6, 1.95]], "Te": [[13.5, 7.4, 9.61], [2.18, 0.81, 5.56], [7.34, 5.91, 2.73], [8.65, 12.91, 8.91], [8.69, 8.22, 5.11], [0.7, 8.98, 3.25], [3.9, 12.17, 7.55], [13.3, 1.06, 0.19], [12.29, 4.33, 12.32], [1.38, 4.0, 7.69], [6.96, 14.24, 5.74], [3.26, 6.22, 10.46], [9.11, 7.46, 14.11], [4.35, 13.83, 11.07], [12.51, 12.81, 3.48], [4.46, 9.36, 3.11], [1.61, 2.47, 11.69], [10.15, 3.16, 1.93], [5.17, 7.3, 13.78], [11.74, 6.33, 2.72], [7.76, 5.15, 8.75], [6.9, 1.99, 2.4], [13.37, 11.95, 13.82], [12.27, 0.15, 7.5], [5.12, 2.43, 8.82], [0.89, 5.78, 14.02], [8.77, 3.49, 5.53], [9.58, 13.48, 0.59], [0.18, 13.34, 10.41], [7.55, 1.8, 12.11], [6.35, 11.13, 13.33], [7.67, 11.24, 3.07], [1.78, 12.61, 2.12], [4.85, 3.65, 5.13], [11.95, 3.85, 8.32], [12.83, 2.53, 4.95], [6.07, 8.59, 8.77]]}}, "density": {"method": "The volume that VASP's r²SCAN+rVV10 gave after the learned potential's quench.", "known_error": "It was about 4% under the measured density in 32 chalcogenide glasses and films.", "g_per_cm3": 5.78}, "thermal_conductivity": {"method": "Calculated by the harmonic theory of Allen and Feldman, in r²SCAN+rVV10 without spin, by our plane-wave PAW DFT code. That relaxed the cell's atoms again at its volume, to 0.003 eV/Å, and found its force constants by perturbation theory, at 300 eV and Γ. They were interpolated to 4×4×4 wavevectors. The long-ranged forces of the Born charges are left out in this cell, where the filled and empty levels at that k-point, which may be a defect's, lie within 0.5 eV, and the levels there are smeared by 0.05 eV. A mode's diffusivity sums its couplings to the others by the heat flux, and we gave that sum's delta function a Gaussian's standard deviation of 0.33 meV, which is four spacings of the lower half of the modes. The modes have Bose–Einstein statistics, and the structure is frozen at every temperature. Anharmonicity, the long free paths of sound waves, any electrons' heat and a film's interfaces are left out.", "known_error": "It usually reads low, and it failed its check on changes. For about 35 chalcogenide glasses and films at room temperature, it gave a median of about 0.75 of the measured value, and 0.6 to 1.15 for eight in ten. Most bulk selenides read about 0.7, as did Ge₂Sb₂Te₅, the best-measured film, while one laboratory's films and two Te-rich glasses mostly read high. It followed the changes among bulk Ge–Ga–Se glasses, but among like tellurides it did worse than assuming none. Other temperatures are unchecked, and many such glasses soften or crystallise below 600 K.", "at_300_k_w_per_m_k": 0.167, "along_x_y_and_z_at_300_k_w_per_m_k": [0.162, 0.174, 0.166], "by_temperature_w_per_m_k": {"100 K": 0.156, "150 K": 0.163, "200 K": 0.165, "250 K": 0.167, "300 K": 0.167, "400 K": 0.168, "500 K": 0.168, "600 K": 0.169}}, "run_times": ["r²SCAN+rVV10 relaxation, perturbation theory and Allen–Feldman sums in our DFT code (97 atoms): 1,002 s on 16 vCPUs (AMD EPYC)."]}